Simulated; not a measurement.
{"material": "CuZn(110) on MgO(001) (rock salt structure)", "family": "metal films on oxides and halides", "design": {"metal": "CuZn(110)", "substrate": "MgO(001)"}, "interface": "CuZn(110) on MgO(001) (rock salt structure)", "metal_structure": "caesium chloride", "model": "A clean film on a clean face, at 0 K. It is strained to a common cell with at least six of its atoms to a layer, and never to a smaller one or a multiple of that, even where the two lattices match, so it usually meets the face at many different sites. The work of adhesion is the work to part them, or twice the metal's surface energy if that is less. The contact angle follows from it by the Young–Dupré equation.", "method": "r²SCAN+rVV10 with PAW at 450 eV, in the DFT code. The learned potential PET-MAD searched for the face's reconstruction and the film's placing, and DFT relaxed the lowest that it found, with the ceramic's lower half held and the film's outer layers rigid. There is no dipole correction. Each material's crystal and surface energy, and an insulator's band edges, were calculated once beforehand, and aren't among this design's timed runs.", "check_against_measurements": {"summary": "The work of adhesion was compared with published wetting, mostly read at second hand (Harding 1970, Ogino 1973, Li 1992, Gladkikh 2015, and others). Nearly all is of liquid drops, whose works were divided by 0.78, the median ratio of the liquids' measured tensions to the calculated surface energies. On 46 pairs, changes were 0.73 J/m² off, against 0.84 for predicting none, but changes of substrate alone were no better than predicting none, and Fe, Co and Ni on silica came out about 1 J/m² too low. So the least change is supported only for a change of metal. A single contact angle, fitted to all pairs, does better, at 0.60. Pairs that reacted in the laboratory were left out, though some are allowed here, such as Ti on MgO. The angle was not scored, and the height and the barrier are unchecked. Three pairs that were found later, on Y₂O₃ and BaTiO₃, were missed by 0.4 to 0.6 J/m², and leave those figures nearly as they are. Only 16 of the listed crystals were compared, so the rest are unchecked, as are films of Sb, Bi and compounds.", "properties": {"work of adhesion": {"bar": "missed, with an error in a change of 0.73 J/m² where at most 0.45 was allowed, and 73% of signs right where 80% were needed", "least_change_taken_as_resolved": "0.8 J/m²"}}, "failed": {"a work of adhesion's change between two substrates": "an error in a change of 0.68 J/m², against a bar of 0.45 and 0.60 for predicting no change"}}, "warnings": ["The film is perfectly ordered, and none of its elements is let gather at a face. Its contact angle is only formal."], "work_of_adhesion_J_per_m2": 0.62, "work_to_part_J_per_m2": 0.62, "work_to_part_before_sides_relax_J_per_m2": 0.76, "work_to_part_by_PET_MAD_J_per_m2": 0.41, "given_back_as_sides_relax_J_per_m2": {"film": 0.09, "ceramic": 0.04}, "contact_angle_degrees": 128, "metal_surface_energy_J_per_m2": 1.61, "ceramic_surface_energy_mean_of_both_faces_J_per_m2": 1.26, "first_layer_above_highest_ceramic_atom_angstrom": 2.7, "first_layer_to_nearest_ceramic_atom": {"Cu–O": {"least_angstrom": 2.85, "mean_angstrom": 3.18, "film_atoms": 9, "film_atoms_near_the_least": 5, "near_means_within_angstrom": 0.35}, "Cu–Mg": {"least_angstrom": 3.06, "mean_angstrom": 3.16, "film_atoms": 9, "film_atoms_near_the_least": 9, "near_means_within_angstrom": 0.35}, "Zn–O": {"least_angstrom": 2.18, "mean_angstrom": 2.95, "film_atoms": 9, "film_atoms_near_the_least": 2, "near_means_within_angstrom": 0.35}, "Zn–Mg": {"least_angstrom": 3.02, "mean_angstrom": 3.06, "film_atoms": 9, "film_atoms_near_the_least": 9, "near_means_within_angstrom": 0.35}}, "in_the_top_angstrom_of_a_cell_of_the_bare_face": "1 O and 1 Mg", "area_angstrom2": 105.6, "film_principal_strains": [0.0207, -0.0377], "angle_as_laid_between_film_shortest_in_plane_bond_and_face_shortest_repeat_degrees": 11.3, "k_mesh": [3, 2, 1], "electron_barrier_with_HSE06_edges_eV": 3.87, "ceramic_HSE06_gap_on_its_mesh_eV": 6.61, "barrier_range_over_the_middle_atoms_eV": 0.29, "barrier_definition": "The bulk's HSE06 conduction edge, lined up on the electrostatic potential at the slab's middle atoms, less the slab's r²SCAN+rVV10 Fermi level. The range is the span of those atoms' line-ups. That span is between single sites of a thin, relaxed slab, and isn't the mean's error. In 173 test designs the innermost atoms alone moved the mean by at most about 0.25 eV.", "bulk_HSE06_and_r2SCAN_edges_seconds_on_16_CPUs": 3, "crystals": ["CuZn is indexed in Pm-3m, with a = 2.906 Å, as DFT relaxed it. It started from the Crystallography Open Database's entry 9008814, which PET-MAD relaxed first."], "structure_relaxed_by_PET_MAD": {"cell_angstrom": [[-5.933, 5.933, 0.0], [-8.899, -8.899, 0.0], [0.0, 0.0, 26.494]], "elements": ["O", "O", "O", "O", "O", "O", "O", "O", "O", "O", "O", "O", "Mg", "Mg", "Mg", "Mg", "Mg", "Mg", "Mg", "Mg", "Mg", "Mg", "Mg", "Mg", "O", "O", "O", "O", "O", "O", "O", "O", "O", "O", "O", "O", "Mg", "Mg", "Mg", "Mg", "Mg", "Mg", "Mg", "Mg", "Mg", "Mg", "Mg", "Mg", "O", "O", "O", "O", "O", "O", "O", "O", "O", "O", "O", "O", "Mg", "Mg", "Mg", "Mg", "Mg", "Mg", "Mg", "Mg", "Mg", "Mg", "Mg", "Mg", "O", "O", "O", "O", "O", "O", "O", "O", "O", "O", "O", "O", "Mg", "Mg", "Mg", "Mg", "Mg", "Mg", "Mg", "Mg", "Mg", "Mg", "Mg", "Mg", "Zn", "Zn", "Zn", "Zn", "Zn", "Zn", "Zn", "Zn", "Zn", "Cu", "Cu", "Cu", "Cu", "Cu", "Cu", "Cu", "Cu", "Cu", "Zn", "Zn", "Zn", "Zn", "Zn", "Zn", "Zn", "Zn", "Zn", "Cu", "Cu", "Cu", "Cu", "Cu", "Cu", "Cu", "Cu", "Cu", "Zn", "Zn", "Zn", "Zn", "Zn", "Zn", "Zn", "Zn", "Zn", "Cu", "Cu", "Cu", "Cu", "Cu", "Cu", "Cu", "Cu", "Cu", "Zn", "Zn", "Zn", "Zn", "Zn", "Zn", "Zn", "Zn", "Zn", "Cu", "Cu", "Cu", "Cu", "Cu", "Cu", "Cu", "Cu", "Cu"], "positions_angstrom": [[-10.383, -1.483, 5.5], [-7.416, -4.45, 5.5], [-7.416, -1.483, 5.5], [-7.416, 1.483, 5.5], [-4.45, -4.45, 5.5], [-4.45, -1.483, 5.5], [-4.45, 1.483, 5.5], [-4.45, 4.45, 5.5], [-1.483, -1.483, 5.5], [-1.483, 1.483, 5.5], [-10.383, -4.45, 5.5], [-7.416, -7.416, 5.5], [-11.866, -2.967, 5.54], [-8.899, -5.933, 5.54], [-8.899, -2.967, 5.54], [-8.899, -0.0, 5.54], [-5.933, -5.933, 5.54], [-5.933, -2.967, 5.54], [-5.933, -0.0, 5.54], [-5.933, 2.966, 5.54], [-2.966, -2.967, 5.54], [-2.966, -0.0, 5.54], [-2.966, 2.966, 5.54], [0.0, -0.0, 5.54], [-11.866, -2.966, 7.622], [-8.899, -5.933, 7.622], [-8.899, -2.966, 7.622], [-8.899, 0.0, 7.622], [-5.933, -5.933, 7.622], [-5.933, -2.966, 7.622], [-5.933, 0.0, 7.622], [-5.933, 2.966, 7.622], [-2.966, -2.966, 7.622], [-2.966, 0.0, 7.622], [-2.966, 2.966, 7.622], [0.0, 0.0, 7.622], [-10.383, -1.483, 7.622], [-7.416, -4.45, 7.622], [-7.416, -1.483, 7.622], [-7.416, 1.483, 7.622], [-4.45, -4.45, 7.622], [-4.45, -1.483, 7.622], [-4.45, 1.483, 7.622], [-4.45, 4.45, 7.622], [-1.483, -1.483, 7.622], [-1.483, 1.483, 7.622], [-10.383, -4.45, 7.622], [-7.416, -7.416, 7.622], [-10.385, -1.484, 9.716], [-7.416, -4.454, 9.712], [-7.415, -1.48, 9.709], [-7.422, 1.49, 9.725], [-4.443, -4.443, 9.726], [-4.439, -1.493, 9.726], [-4.448, 1.482, 9.71], [-4.445, 4.457, 9.719], [-1.487, -1.492, 9.725], [-1.48, 1.484, 9.714], [-10.383, -4.447, 9.72], [-7.412, -7.419, 9.72], [-11.862, -2.966, 9.737], [-8.901, -5.934, 9.735], [-8.9, -2.97, 9.728], [-8.899, 0.002, 9.731], [-5.937, -5.937, 9.728], [-5.932, -2.964, 9.73], [-5.928, -0.001, 9.732], [-5.93, 2.965, 9.73], [-2.965, -2.968, 9.735], [-2.966, -0.002, 9.733], [-2.964, 2.97, 9.732], [0.004, 0.005, 9.73], [-11.849, -2.958, 11.864], [-8.901, -5.94, 11.829], [-8.892, -2.966, 11.802], [-8.904, 0.002, 11.809], [-5.939, -5.938, 11.81], [-5.934, -2.966, 11.802], [-5.927, -0.002, 11.805], [-5.926, 2.968, 11.804], [-2.957, -2.978, 11.931], [-2.957, -0.002, 11.806], [-2.967, 2.972, 11.808], [0.009, 0.007, 11.809], [-10.371, -1.477, 11.847], [-7.411, -4.451, 11.846], [-7.427, -1.489, 11.833], [-7.379, 1.459, 11.87], [-4.477, -4.464, 11.849], [-4.472, -1.468, 11.884], [-4.43, 1.49, 11.842], [-4.456, 4.451, 11.856], [-1.456, -1.471, 11.848], [-1.486, 1.484, 11.85], [-10.371, -4.454, 11.876], [-7.417, -7.414, 11.869], [-13.691, 1.787, 14.86], [-9.862, 0.237, 14.707], [-12.592, 4.414, 14.825], [-14.833, -0.717, 14.676], [-11.665, -2.644, 14.492], [-16.575, -3.565, 14.773], [-18.674, 0.802, 14.786], [-17.702, -6.07, 14.188], [-19.808, -1.795, 14.858], [-15.118, 3.788, 14.802], [-11.203, 2.328, 14.833], [-7.461, 0.85, 14.908], [-16.192, 1.322, 14.974], [-12.312, -0.257, 14.696], [-17.308, -1.224, 14.902], [-14.13, -3.093, 14.744], [-19.007, -4.133, 14.952], [-15.238, -5.649, 14.706], [-15.506, 2.622, 16.952], [-11.847, 0.958, 16.869], [-14.24, 5.244, 16.815], [-16.805, -0.01, 16.959], [-13.213, -1.669, 16.747], [-18.144, -2.669, 16.858], [-14.569, -4.333, 16.858], [-10.625, 3.567, 16.961], [-15.76, -6.889, 16.927], [-13.053, 3.09, 16.933], [-9.334, 1.522, 16.838], [-20.649, -3.16, 16.861], [-14.35, 0.474, 16.928], [-10.773, -1.217, 16.716], [-15.664, -2.164, 16.78], [-12.052, -3.8, 16.884], [-17.074, -4.865, 16.865], [-19.241, -0.484, 16.929], [-13.692, 1.787, 18.939], [-10.066, 0.139, 18.939], [-12.373, 4.424, 18.939], [-15.01, -0.85, 18.939], [-11.384, -2.498, 18.939], [-16.328, -3.487, 18.939], [-18.636, 0.798, 18.939], [-17.647, -6.124, 18.939], [-19.954, -1.839, 18.939], [-14.845, 3.929, 18.939], [-11.22, 2.281, 18.939], [-7.594, 0.633, 18.939], [-16.164, 1.292, 18.939], [-12.538, -0.356, 18.939], [-17.482, -1.344, 18.939], [-13.856, -2.992, 18.939], [-18.8, -3.981, 18.939], [-15.175, -5.629, 18.939], [-15.504, 2.611, 20.994], [-11.879, 0.963, 20.994], [-14.186, 5.248, 20.994], [-16.823, -0.026, 20.994], [-13.197, -1.674, 20.994], [-18.141, -2.663, 20.994], [-14.516, -4.311, 20.994], [-10.56, 3.6, 20.994], [-15.834, -6.948, 20.994], [-13.032, 3.105, 20.994], [-9.407, 1.457, 20.994], [-20.613, -3.157, 20.994], [-14.351, 0.468, 20.994], [-10.725, -1.18, 20.994], [-15.669, -2.168, 20.994], [-12.044, -3.816, 20.994], [-16.988, -4.805, 20.994], [-19.295, -0.52, 20.994]]}, "structure_relaxed_by_DFT": {"cell_angstrom": [[-5.933, 5.933, 0.0], [-8.899, -8.899, 0.0], [0.0, 0.0, 26.494]], "elements": ["O", "O", "O", "O", "O", "O", "O", "O", "O", "O", "O", "O", "Mg", "Mg", "Mg", "Mg", "Mg", "Mg", "Mg", "Mg", "Mg", "Mg", "Mg", "Mg", "O", "O", "O", "O", "O", "O", "O", "O", "O", "O", "O", "O", "Mg", "Mg", "Mg", "Mg", "Mg", "Mg", "Mg", "Mg", "Mg", "Mg", "Mg", "Mg", "O", "O", "O", "O", "O", "O", "O", "O", "O", "O", "O", "O", "Mg", "Mg", "Mg", "Mg", "Mg", "Mg", "Mg", "Mg", "Mg", "Mg", "Mg", "Mg", "O", "O", "O", "O", "O", "O", "O", "O", "O", "O", "O", "O", "Mg", "Mg", "Mg", "Mg", "Mg", "Mg", "Mg", "Mg", "Mg", "Mg", "Mg", "Mg", "Zn", "Zn", "Zn", "Zn", "Zn", "Zn", "Zn", "Zn", "Zn", "Cu", "Cu", "Cu", "Cu", "Cu", "Cu", "Cu", "Cu", "Cu", "Zn", "Zn", "Zn", "Zn", "Zn", "Zn", "Zn", "Zn", "Zn", "Cu", "Cu", "Cu", "Cu", "Cu", "Cu", "Cu", "Cu", "Cu", "Zn", "Zn", "Zn", "Zn", "Zn", "Zn", "Zn", "Zn", "Zn", "Cu", "Cu", "Cu", "Cu", "Cu", "Cu", "Cu", "Cu", "Cu", "Zn", "Zn", "Zn", "Zn", "Zn", "Zn", "Zn", "Zn", "Zn", "Cu", "Cu", "Cu", "Cu", "Cu", "Cu", "Cu", "Cu", "Cu"], "positions_angstrom": [[-10.383, -1.483, 5.5], [-7.416, -4.45, 5.5], [-7.416, -1.483, 5.5], [-7.416, 1.483, 5.5], [-4.45, -4.45, 5.5], [-4.45, -1.483, 5.5], [-4.45, 1.483, 5.5], [-4.45, 4.45, 5.5], [-1.483, -1.483, 5.5], [-1.483, 1.483, 5.5], [-10.383, -4.45, 5.5], [-7.416, -7.416, 5.5], [-11.866, -2.967, 5.54], [-8.899, -5.933, 5.54], [-8.899, -2.967, 5.54], [-8.899, -0.0, 5.54], [-5.933, -5.933, 5.54], [-5.933, -2.967, 5.54], [-5.933, -0.0, 5.54], [-5.933, 2.966, 5.54], [-2.966, -2.967, 5.54], [-2.966, -0.0, 5.54], [-2.966, 2.966, 5.54], [0.0, -0.0, 5.54], [-11.866, -2.966, 7.622], [-8.899, -5.933, 7.622], [-8.899, -2.966, 7.622], [-8.899, 0.0, 7.622], [-5.933, -5.933, 7.622], [-5.933, -2.966, 7.622], [-5.933, 0.0, 7.622], [-5.933, 2.966, 7.622], [-2.966, -2.966, 7.622], [-2.966, 0.0, 7.622], [-2.966, 2.966, 7.622], [0.0, 0.0, 7.622], [-10.383, -1.483, 7.622], [-7.416, -4.45, 7.622], [-7.416, -1.483, 7.622], [-7.416, 1.483, 7.622], [-4.45, -4.45, 7.622], [-4.45, -1.483, 7.622], [-4.45, 1.483, 7.622], [-4.45, 4.45, 7.622], [-1.483, -1.483, 7.622], [-1.483, 1.483, 7.622], [-10.383, -4.45, 7.622], [-7.416, -7.416, 7.622], [-10.392, -1.488, 9.726], [-7.421, -4.458, 9.722], [-7.419, -1.48, 9.713], [-7.426, 1.491, 9.73], [-4.444, -4.445, 9.728], [-4.436, -1.496, 9.732], [-4.448, 1.483, 9.713], [-4.438, 4.464, 9.732], [-1.486, -1.494, 9.727], [-1.477, 1.484, 9.72], [-10.388, -4.441, 9.741], [-7.407, -7.424, 9.733], [-11.861, -2.967, 9.709], [-8.903, -5.935, 9.725], [-8.899, -2.969, 9.722], [-8.897, 0.006, 9.718], [-5.938, -5.934, 9.718], [-5.933, -2.963, 9.719], [-5.929, -0.002, 9.719], [-5.932, 2.962, 9.718], [-2.966, -2.969, 9.712], [-2.966, -0.004, 9.72], [-2.964, 2.969, 9.724], [0.004, 0.002, 9.72], [-11.845, -2.943, 11.976], [-8.904, -5.948, 11.855], [-8.898, -2.96, 11.816], [-8.909, 0.011, 11.816], [-5.943, -5.942, 11.822], [-5.932, -2.967, 11.799], [-5.929, -0.002, 11.806], [-5.936, 2.964, 11.804], [-2.96, -2.98, 11.962], [-2.954, -0.011, 11.809], [-2.973, 2.974, 11.812], [0.016, 0.001, 11.818], [-10.353, -1.457, 11.811], [-7.407, -4.441, 11.823], [-7.421, -1.486, 11.807], [-7.379, 1.455, 11.841], [-4.483, -4.459, 11.819], [-4.474, -1.464, 11.852], [-4.436, 1.485, 11.808], [-4.472, 4.43, 11.831], [-1.456, -1.473, 11.814], [-1.498, 1.473, 11.824], [-10.362, -4.469, 11.868], [-7.432, -7.402, 11.835], [-13.713, 1.784, 14.811], [-9.889, 0.224, 14.608], [-12.606, 4.39, 14.755], [-14.864, -0.668, 14.524], [-11.728, -2.711, 14.202], [-16.619, -3.539, 14.674], [-18.713, 0.815, 14.724], [-17.724, -6.068, 14.143], [-19.864, -1.78, 14.788], [-15.156, 3.771, 14.676], [-11.236, 2.32, 14.779], [-7.494, 0.813, 14.862], [-16.225, 1.337, 14.93], [-12.336, -0.288, 14.616], [-17.349, -1.209, 14.818], [-14.194, -3.06, 14.625], [-19.035, -4.099, 14.885], [-15.264, -5.626, 14.669], [-15.48, 2.631, 16.855], [-11.85, 0.921, 16.769], [-14.297, 5.221, 16.711], [-16.844, -0.005, 16.866], [-13.26, -1.681, 16.617], [-18.171, -2.661, 16.764], [-14.572, -4.298, 16.752], [-10.628, 3.571, 16.862], [-15.768, -6.884, 16.83], [-13.036, 3.085, 16.851], [-9.326, 1.545, 16.691], [-20.689, -3.17, 16.771], [-14.386, 0.454, 16.826], [-10.839, -1.291, 16.506], [-15.697, -2.142, 16.66], [-12.038, -3.764, 16.76], [-17.09, -4.866, 16.73], [-19.266, -0.467, 16.83], [-13.706, 1.789, 18.821], [-10.08, 0.141, 18.821], [-12.388, 4.426, 18.821], [-15.024, -0.848, 18.821], [-11.399, -2.496, 18.821], [-16.343, -3.485, 18.821], [-18.65, 0.8, 18.821], [-17.661, -6.122, 18.821], [-19.968, -1.837, 18.821], [-14.86, 3.931, 18.821], [-11.234, 2.283, 18.821], [-7.608, 0.635, 18.821], [-16.178, 1.294, 18.821], [-12.552, -0.354, 18.821], [-17.496, -1.342, 18.821], [-13.871, -2.99, 18.821], [-18.815, -3.979, 18.821], [-15.189, -5.627, 18.821], [-15.519, 2.613, 20.876], [-11.893, 0.965, 20.876], [-14.2, 5.25, 20.876], [-16.837, -0.024, 20.876], [-13.212, -1.672, 20.876], [-18.156, -2.661, 20.876], [-14.53, -4.309, 20.876], [-10.575, 3.602, 20.876], [-15.848, -6.946, 20.876], [-13.047, 3.107, 20.876], [-9.421, 1.459, 20.876], [-20.628, -3.155, 20.876], [-14.365, 0.47, 20.876], [-10.74, -1.178, 20.876], [-15.684, -2.166, 20.876], [-12.058, -3.814, 20.876], [-17.002, -4.803, 20.876], [-19.309, -0.518, 20.876]]}, "run_times": ["search of a film's placings with PET-MAD (168 atoms): 78 s on 16 vCPUs (Intel Xeon).", "r²SCAN+rVV10 relaxation of a slab, 5 runs (72 to 168 atoms): 49 to 593 s each on 16 vCPUs (AMD EPYC).", "r²SCAN+rVV10 levels of a slab (168 atoms): 136 s on 16 vCPUs (AMD EPYC)."]}